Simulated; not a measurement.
{"formula": "Cu5Au6As", "space_group": "Immm", "property": "plasma frequency and Fermi velocity", "method": {"name": "r²SCAN", "program": "The DFT code and BoltzTraP2 26.3.1", "known_error": "In our tests on 28 metals, its plasma frequencies missed the measured ones by 13% in the median and were mostly too high, most of all in the magnets Fe and FeSn, at 1.7 and 2.6 times the measured."}, "notes": ["BoltzTraP2 interpolated the bands from 1319 irreducible k-points. The sums over the Fermi surface are at 300 K, without spin–orbit coupling. The plasma frequency is Drude's, unscreened. All electrons are taken to have one mean free path λ, which isn't calculated. Correlations that make electrons heavier are left out."], "values": {"plasma_frequency_eV": 4.9, "rms_fermi_velocity_1e5_m_per_s": 7.06, "resistivity_times_mean_free_path_1e-16_ohm_m2": 15.7, "lowest_plasma_frequency_eV": 4.31, "highest_plasma_frequency_eV": 5.45, "resistivity_times_mean_free_path_along_best_axis_1e-16_ohm_m2": 13.1, "resistivity_times_mean_free_path_along_worst_axis_1e-16_ohm_m2": 19.5}, "structure": {"cell": {"a": 4.119, "b": 7.221, "c": 12.25}, "sites": [["Cu", "2a", 0, 0, 0], ["Cu", "4i", 0, 0, 0.3394], ["Cu", "4j", 0.5, 0, 0.1748], ["Au", "4h", 0, 0.2748, 0.5], ["Au", "8l", 0, 0.2361, 0.1704], ["As", "2d", 0.5, 0, 0.5]], "relaxed_in": "r²SCAN", "starting_structure": "a calculated one from the Alexandria database"}, "ground_state": {"method": "r²SCAN", "program": "dft", "energy_above_hull_meV_per_atom": 79, "magnetic_order": "none"}, "notes_on_the_results": {"notes": ["The plasma frequency is 5.45 eV along a, 4.87 along b and 4.31 along c, with a root mean square of 4.90. On their own k-mesh, these sums have 0.28 states per eV and atom at the Fermi level.", "The resistivity times λ is 13.1 × 10⁻¹⁶ Ω m² along a, 15.7 along b and 19.5 along c, with a harmonic mean of 15.7."]}, "run_times": {"this_property": ["r²SCAN single point with band energies, 8 runs (12 atoms, 240 k-points): from 16 s (bands at 77 k-points) to 76 s (bands at 485 k-points) on 16 vCPUs, summing to 4.3 min.", "BoltzTraP2, band interpolation and Boltzmann transport, 4 runs (12 atoms, 6 bands): from 6 s (77 irreducible k-points) to 12 s (1,319 irreducible k-points) on 4 vCPUs (AMD EPYC), summing to 36 s.", "Together these used 71 vCPU-minutes."]}}